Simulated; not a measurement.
{"formula": "CaNi2Ga2", "space_group": "P4/nmm", "property": "electric field gradients and quadrupole couplings", "method": {"name": "r²SCAN", "program": "our DFT code", "known_error": "In our tests on 74 crystals, 83 quadrupole couplings of various elements lay typically 10% from the measured ones, and within 25% four times in five, though small ones can be far off."}, "notes": ["The gradients are for atoms at rest. Vzz is the tensor's principal value of largest size. A coupling is the size of eQVzz/h, for the isotope's tabulated quadrupole moment Q (Stone, IAEA, INDC(NDS)-0833, 2021). A site's number counts its element's sites in the structure's order."], "caution": "Some of these results are doubtful; see the notes after them.", "structure": {"origin_choice": 2, "cell": {"a": 4.153, "c": 9.519}, "sites": [["Ca", "2c", 0.25, 0.25, 0.2439], ["Ni", "2a", 0.75, 0.25, 0], ["Ni", "2c", 0.25, 0.25, 0.6289], ["Ga", "2b", 0.75, 0.25, 0.5], ["Ga", "2c", 0.25, 0.25, 0.8781]], "relaxed_in": "r²SCAN", "starting_structure": "a calculated one from the Alexandria database"}, "values": {"sites": {"Ca": {"Vzz_1e21_V_per_m2": 0.6, "asymmetry": 0.0, "isotope": "43Ca", "quadrupole_coupling_size_MHz": 0.592, "highest_NQR_line_MHz": 0.127}, "Ni1": {"Vzz_1e21_V_per_m2": 1.31, "asymmetry": 0.0, "isotope": "61Ni", "quadrupole_coupling_size_MHz": 5.13, "highest_NQR_line_MHz": 2.56}, "Ni2": {"Vzz_1e21_V_per_m2": 0.46, "asymmetry": 0.0, "isotope": "61Ni", "quadrupole_coupling_size_MHz": 1.82, "highest_NQR_line_MHz": 0.908}, "Ga1": {"Vzz_1e21_V_per_m2": -0.55, "asymmetry": 0.0, "Vzz_axis": "along c", "isotope": "69Ga", "quadrupole_coupling_size_MHz": 2.29, "highest_NQR_line_MHz": 1.15}, "Ga2": {"Vzz_1e21_V_per_m2": -1.82, "asymmetry": 0.0, "Vzz_axis": "along c (towards a neighbouring Ni)", "isotope": "69Ga", "quadrupole_coupling_size_MHz": 7.53, "highest_NQR_line_MHz": 3.76}}}, "ground_state": {"method": "r²SCAN", "program": "our DFT code", "energy_above_hull_meV_per_atom": 50, "magnetic_order": "none"}, "notes_on_the_results": {"notes": ["By Löwdin's projections, Ga1's p orbital along the axis of Vzz holds 0.86 electrons, and the two across it 0.76 each on average; Ga2's p orbital along the axis of Vzz holds 0.88 electrons, and the two across it 0.86 each on average. These counts move charge from anions to cations, so they compare only between sites with like neighbours, and to about 0.03 electron. In our tests an imbalance of under 0.2 electron followed the gradient poorly.", "The gradient at Ni1 and Ni2 is less sure than the known error says. In our repeats of gradients over 0.3 × 10²¹ V/m² that passed our other checks, our DFT code's and VASP's sizes differed by over a quarter at 17 of 48 sites of Ni and 12 of 44 of Ir, against 4% of all others.", "At Ca, Ni1 and Ni2, a coarser mesh of k-points may change the gradient by up to a quarter, or by 0.04 × 10²¹ V/m² where it is small."]}, "run_times": {"this_property": ["Our DFT code, r²SCAN single point with electric field gradients (10 atoms, 2,352 k-points): 23 s on 16 vCPUs (AMD EPYC).", "Our DFT code, r²SCAN single point with electric field gradients (10 atoms, 1,152 k-points): 42 s on 4 vCPUs (AMD EPYC).", "Our DFT code, r²SCAN single point (10 atoms, 576 k-points): 37 s on 4 vCPUs (AMD EPYC).", "Together these used 11 vCPU-minutes."]}}